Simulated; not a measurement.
{"formula": "C13H15ClN4O3", "space_group": "P1", "property": "spin–orbit splittings at the band edges", "method": {"name": "r²SCAN with spin–orbit coupling", "program": "dft", "known_error": "In our tests on 11 semiconductors with no atom heavier than tellurium, r²SCAN's split-off energies were typically 5% under the measured ones (in Carrier and Wei, arXiv:cond-mat/0403409), while its gaps are usually too narrow, and its spin splittings have had only one test against measurement (Sakano et al., arXiv:1205.3005)."}, "notes": ["The bands, and so the gap, were made self-consistent with spin–orbit coupling, with no atom moved.", "The remaining notes are on the crystal's structure and ground state.", "In a crystal of molecules, the gap in r²SCAN+rVV10 was typically 35 to 45% narrower than by G₀W₀ in our tests."], "structure": {"cell": {"a": 6.806, "b": 8.64, "c": 12.555, "alpha": 76.6, "beta": 79.82, "gamma": 75.87}, "sites": [["C", "1a", 0, 0, 0], ["C", "1a", 0.003, 0.0061, 0.7151], ["C", "1a", 0.0652, 0.6883, 0.2405], ["C", "1a", 0.1777, 0.7112, 0.0315], ["C", "1a", 0.2156, 0.9835, 0.0296], ["C", "1a", 0.2213, 0.4492, 0.3015], ["C", "1a", 0.2662, 0.4747, 0.1855], ["C", "1a", 0.3083, 0.2963, 0.3566], ["C", "1a", 0.3317, 0.8226, -0.0016], ["C", "1a", 0.4241, 0.7502, 0.5183], ["C", "1a", 0.4499, 0.2248, 0.1905], ["C", "1a", 0.5392, 0.5798, 0.5023], ["C", "1a", 0.552, 0.679, 0.2918], ["C", "1a", 0.5914, 0.8457, 0.5093], ["C", "1a", 0.6093, 0.5338, 0.8451], ["C", "1a", 0.6764, 0.048, 0.8451], ["C", "1a", 0.7111, 0.4295, 0.3514], ["C", "1a", 0.7348, 0.5505, 0.5575], ["C", "1a", 0.7379, 0.4721, 0.2351], ["C", "1a", 0.7517, 0.5516, 0.7388], ["C", "1a", 0.757, 0.72, 0.5684], ["C", "1a", 0.8624, 0.3523, 0.1828], ["C", "1a", 0.8977, 0.1814, 0.3513], ["C", "1a", 0.9068, 0.9911, 0.8337], ["C", "1a", 0.9771, 0.4947, 0.753], ["C", "1a", 0.9755, 0.8255, 0.0015], ["H", "1a", 0.0175, 0.5687, 0.802], ["H", "1a", 0.0707, 0.5078, 0.6724], ["H", "1a", 0.1211, 0.0613, 0.1705], ["H", "1a", 0.169, 0.9715, 0.7115], ["H", "1a", 0.2164, 0.6129, 0.9856], ["H", "1a", 0.2774, 0.088, 0.9812], ["H", "1a", 0.309, 0.8089, 0.4628], ["H", "1a", 0.3451, 0.7373, 0.6026], ["H", "1a", 0.3693, 0.8403, 0.9089], ["H", "1a", 0.4714, 0.7723, 0.0367], ["H", "1a", 0.4543, 0.4856, 0.543], ["H", "1a", 0.4522, 0.5778, 0.8265], ["H", "1a", 0.4568, 0.7981, 0.2938], ["H", "1a", 0.5407, 0.1288, 0.149], ["H", "1a", 0.5381, 0.9489, 0.5514], ["H", "1a", 0.5816, 0.9962, 0.3668], ["H", "1a", 0.6109, 0.9739, 0.8072], ["H", "1a", 0.6135, 0.0362, 0.9321], ["H", "1a", 0.63, 0.4067, 0.8871], ["H", "1a", 0.64, 0.6041, 0.8995], ["H", "1a", 0.6354, 0.1751, 0.804], ["H", "1a", 0.8686, 0.4854, 0.512], ["H", "1a", 0.8421, 0.7901, 0.0555], ["H", "1a", 0.9093, 0.7442, 0.5359], ["H", "1a", 0.8809, 0.0646, 0.0548], ["H", "1a", 0.9622, 0.0607, 0.3946], ["H", "1a", 0.9492, 0.9261, 0.6763], ["H", "1a", 0.9578, 0.1313, 0.671], ["H", "1a", 0.9691, 0.8084, 0.2354], ["H", "1a", 1.0094, 0.3667, 0.7936], ["O", "1a", 0.2188, 0.9693, 0.144], ["O", "1a", 0.6757, 0.897, 0.3987], ["O", "1a", 0.6984, 0.4652, 0.6676], ["O", "1a", 0.7094, 0.7179, 0.6835], ["O", "1a", 0.9643, 0.8257, 0.8894], ["O", "1a", 0.9948, 0.0808, 0.8881], ["N", "1a", 0.0956, 0.5847, 0.3339], ["N", "1a", 0.1649, 0.63, 0.148], ["N", "1a", 0.3791, 0.3668, 0.1273], ["N", "1a", 0.4212, 0.1848, 0.3015], ["N", "1a", 0.5928, 0.5657, 0.386], ["N", "1a", 0.6359, 0.6282, 0.1999], ["N", "1a", 0.7865, 0.2866, 0.4121], ["N", "1a", 0.9401, 0.2079, 0.2405], ["Cl", "1a", 0.2696, 0.2461, 0.4987], ["Cl", "1a", 0.9232, 0.3878, 0.0417]], "relaxed_in": "r²SCAN+rVV10", "starting_structure": "a measured one from the Crystallography Open Database"}, "values": {"r²SCAN_gap_without_the_coupling_eV": 3.44, "r²SCAN_gap_with_the_coupling_eV": 3.44, "valence_top_at": "Γ", "conduction_bottom_at": "Γ", "valence_spin_splitting_meV": 0, "valence_spin_splitting_coefficient_α_eV_Å": "under 0.05", "conduction_spin_splitting_meV": 0, "conduction_spin_splitting_coefficient_α_eV_Å": "under 0.05"}, "ground_state": {"method": "r²SCAN+rVV10", "program": "dft", "energy_above_hull_meV_per_atom": 264, "magnetic_order": "none"}, "notes_on_the_results": {"notes": ["Without the coupling, neither edge is a threefold level that lies clear of the other bands, so no split-off energy is given.", "Spins at the valence edge: the band's two branches lie within 1 meV of each other. Near Γ they have no splitting that is linear in k, or one with a coefficient under 0.05 eV Å.", "Spins at the conduction edge: the band's two branches lie within 1 meV of each other. Near Γ they have no splitting that is linear in k, or one with a coefficient under 0.05 eV Å."]}, "run_times": {"this_property": ["r²SCAN single point, 2 runs (72 atoms): 14 s (18 k-points) and 92 s (72 k-points) on 16 vCPUs (Intel Xeon).", "r²SCAN single point with band energies, 2 runs (72 atoms, 18 k-points): 14 s (bands at 7 k-points) and 1.8 min (bands at 94 k-points) on 16 vCPUs.", "r²SCAN+SOC single point with band energies (72 atoms, 18 k-points, with a search for the band edges over many further k-points): 3.1 min on 16 vCPUs (Intel Xeon).", "Together these used 1.8 vCPU-hours."]}}